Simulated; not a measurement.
{"formula": "Ba3ZnRu2O9", "space_group": "P6_3/mmc", "property": "Raman spectrum", "method": {"name": "harmonic modes at Γ, from force constants by displacements in r²SCAN, and Raman tensors by perturbation theory in PBEsol, with Placzek's formula for a powder's areas at 532 nm and 300 K, off resonance", "program": "The DFT code, with our own scripts for the modes, their symmetries and their areas", "known_error": "In our tests on 11 magnets with a gap, ten of them with a U, half of 62 measured Raman lines were met within 1.2%, and nine in ten within 3.8%."}, "notes": ["Strongest means of largest area. Widths aren't calculated, and a narrow line may stand taller.", "At third order the DFT code takes a magnet only in a GGA without a U, whose gap is usually far too narrow, and the response may then be several times too large. So the lines' areas, the permittivity and any longitudinal frequency are unsettled, and nothing that rests on them counts as a value.", "Only a few kinds of bond are examined in naming a mode's motion, so it may also stretch others.", "Scattering by magnons is left out.", "The remaining notes are on the crystal's structure and ground state.", "r²SCAN can choose the wrong magnetic order, or give one to a crystal that really has none."], "caution": "Some of these results are doubtful; see the notes after them.", "values": {"lines_allowed_by_symmetry": 19, "strongest_line_cm-1": null, "strongest_line_percent_of_area": null, "strongest_line_efficiency_1e-9_per_cm_per_sr": null, "total_efficiency_1e-9_per_cm_per_sr": null, "lines": [{"frequency_cm-1": 56, "symmetry": "E2g", "area_percent_of_strongest": null, "kinetic_energy_and_motion": "Ba 61%, Ru 23%, O 16%"}, {"frequency_cm-1": 74, "symmetry": "E1g", "area_percent_of_strongest": null, "kinetic_energy_and_motion": "O 45%, Ba 35%, Ru 21%"}, {"frequency_cm-1": 94, "symmetry": "A1g", "area_percent_of_strongest": null, "kinetic_energy_and_motion": "Ba 99%"}, {"frequency_cm-1": 113, "symmetry": "E2g", "area_percent_of_strongest": null, "kinetic_energy_and_motion": "Ba 99%"}, {"frequency_cm-1": 119, "symmetry": "E1g", "area_percent_of_strongest": null, "kinetic_energy_and_motion": "Ba 65%, O 29%"}, {"frequency_cm-1": 132, "symmetry": "E2g", "area_percent_of_strongest": null, "kinetic_energy_and_motion": "Ba 39%, O 35%, Ru 26%"}, {"frequency_cm-1": 173, "symmetry": "E2g", "area_percent_of_strongest": null, "kinetic_energy_and_motion": "O 89%"}, {"frequency_cm-1": 240, "symmetry": "A1g", "area_percent_of_strongest": null, "kinetic_energy_and_motion": "Ru 76%, O 23%"}, {"frequency_cm-1": 243, "symmetry": "E1g", "area_percent_of_strongest": null, "kinetic_energy_and_motion": "Ru 59%, O 41%"}, {"frequency_cm-1": 325, "symmetry": "E1g", "area_percent_of_strongest": null, "kinetic_energy_and_motion": "O 96%"}, {"frequency_cm-1": 326, "symmetry": "E2g", "area_percent_of_strongest": null, "kinetic_energy_and_motion": "O 98%"}, {"frequency_cm-1": 360, "symmetry": "A1g", "area_percent_of_strongest": null, "kinetic_energy_and_motion": "O 92%"}, {"frequency_cm-1": 383, "symmetry": "E2g", "area_percent_of_strongest": null, "kinetic_energy_and_motion": "O 89%"}, {"frequency_cm-1": 416, "symmetry": "E1g", "area_percent_of_strongest": null, "kinetic_energy_and_motion": "O 99%; stretches Ru–O"}, {"frequency_cm-1": 493, "symmetry": "E2g", "area_percent_of_strongest": null, "kinetic_energy_and_motion": "O 88%; stretches Ru–O"}, {"frequency_cm-1": 552, "symmetry": "E1g", "area_percent_of_strongest": null, "kinetic_energy_and_motion": "O 91%; stretches Ru–O"}, {"frequency_cm-1": 563, "symmetry": "E2g", "area_percent_of_strongest": null, "kinetic_energy_and_motion": "O 84%, Ru 16%; stretches Ru–O"}, {"frequency_cm-1": 582, "symmetry": "A1g", "area_percent_of_strongest": null, "kinetic_energy_and_motion": "O 90%; stretches Ru–O"}, {"frequency_cm-1": 758, "symmetry": "A1g", "area_percent_of_strongest": null, "kinetic_energy_and_motion": "O 95%; stretches Ru–O"}], "optical_modes_by_where_symmetry_allows_them": {"Raman": "5A1g + 6E1g + 8E2g", "infrared": "6A2u + 8E1u", "neither Raman nor infrared": "A1u + 2A2g + 6B1g + 2B1u + B2g + 6B2u + 7E2u"}, "mean_electronic_permittivity_in_PBEsol": null}, "structure": {"cell": {"a": 5.779, "c": 14.187}, "sites": [["Ba", "2b", 0, 0, 0.25], ["Ba", "4f", "1/3", "2/3", 0.0898], ["Zn", "2a", 0, 0, 0], ["Ru", "4f", "1/3", "2/3", 0.654], ["O", "6h", 0.5164, 0.0328, 0.25], ["O", "12k", 0.1716, 0.3432, 0.5838]], "relaxed_in": "r²SCAN", "starting_structure": "a calculated one from the Materials Project"}, "ground_state": {"method": "r²SCAN", "program": "dft", "energy_above_hull_meV_per_atom": 0, "magnetic_order": "antiferromagnetic"}, "notes_on_the_results": {"notes": ["By the unsettled areas, the line of largest area, at 758 cm⁻¹ and of symmetry A1g, has an efficiency of 7763 × 10⁻⁹ per cm and steradian, and 29% of the area of all the lines. Together, they have 26960 × 10⁻⁹ per cm and steradian.", "In the vibration at 758 cm⁻¹, with the largest move of an atom taken as 0.1 Å, the first-order changes of length include 0.00 to +0.11 Å for Ru–O (1.90 to 2.03 Å long, and changing most at 1.90) and −0.10 Å for Zn–O (2.09 Å long).", "For the three strongest lines by the unsettled areas, the sites with at least 15% of the kinetic energy are: O2 (94%) in the A1g line at 758 cm⁻¹; O2 (89%) in the A1g line at 360 cm⁻¹; O1 (90%) in the A1g line at 582 cm⁻¹. An element's sites are numbered in the structure's order.", "With a least direct gap of only 0.64 eV in PBEsol, the Raman strengths are rough, and in our test a gap of 1.2 eV gave ZnO the wrong strongest line. They grow fast as a gap narrows, so any error in the gap shows in them, and a laser of 2.33 eV that is near the real gap, or above it, gives other strengths, by resonance.", "A separate calculation of its harmonic spectrum, by frozen waves, found no imaginary mode at its own wavevectors.", "The remaining notes are on the crystal's structure and ground state.", "Without a U, the gap in r²SCAN of a compound with moments on an open d shell can be several times too narrow.", "The ground state leaves out spin–orbit coupling, which is strong on Ru, and can change or remove the moments, and with them the order and any gap."]}, "run_times": {"this_property": ["r²SCAN finite-difference Γ-point phonons with their ground state, 2 runs (30 atoms, spin-polarised): 17 min (81 k-points) and 74 min (324 k-points) on 16 vCPUs (AMD EPYC).", "PBEsol single point, 2 runs (30 atoms, 32 k-points, spin-polarised): 23 to 24 s each on 4 vCPUs (AMD EPYC).", "PBEsol single point (30 atoms, 147 k-points, spin-polarised): 20 s on 16 vCPUs (AMD EPYC).", "PBEsol DFPT Raman tensors and χ⁽²⁾ with their ground state (30 atoms, 32 k-points, 256-point k-mesh for the field's response in a reduced basis, spin-polarised): 66 min on 32 vCPUs (AMD EPYC).", "PBEsol single point with band energies, 3 runs (30 atoms, 147 k-points, spin-polarised): from 30 s (bands at 19 k-points) to 35 s (bands at 46 k-points) on 16 vCPUs (AMD EPYC), summing to 96 s.", "Together these used 60 vCPU-hours."]}}